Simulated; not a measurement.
{"formula": "Ti6CN2", "space_group": "P4_2/mnm", "property": "electric field gradients and quadrupole couplings", "method": {"name": "r²SCAN", "program": "dft", "known_error": "In our tests on 74 crystals, 83 quadrupole couplings of various elements lay typically 10% from the measured ones, and within 25% four times in five, though small ones can be far off."}, "notes": ["The gradients are for atoms at rest. Vzz is the tensor's principal value of largest size. A coupling is the size of eQVzz/h, for the isotope's tabulated quadrupole moment Q (Stone, IAEA, INDC(NDS)-0833, 2021). A site's number counts its element's sites in the structure's order."], "caution": "Some of these results are doubtful; see the notes after them.", "values": {"sites": {"Ti1": {"Vzz_1e21_V_per_m2": 6.63, "asymmetry": 0.93, "isotope": "49Ti", "quadrupole_coupling_size_MHz": 39.6, "highest_NQR_line_MHz": 7.69}, "Ti2": {"Vzz_1e21_V_per_m2": 5.56, "asymmetry": 0.7, "isotope": "49Ti", "quadrupole_coupling_size_MHz": 33.2, "highest_NQR_line_MHz": 6.74}, "C": {"Vzz_1e21_V_per_m2": 0.65, "asymmetry": 0.2}, "N": {"Vzz_1e21_V_per_m2": 0.35, "asymmetry": 0.85, "Vzz_axis": "at right angles to c", "isotope": "14N", "quadrupole_coupling_size_MHz": 0.172, "highest_NQR_line_MHz": 0.165}}}, "structure": {"cell": {"a": 4.958, "c": 9.179}, "sites": [["Ti", "4f", 0.2983, 0.2983, 0], ["Ti", "8j", 0.2972, 0.2972, 0.3302], ["C", "2a", 0, 0, 0], ["N", "4e", 0, 0, 0.3344]], "relaxed_in": "r²SCAN", "starting_structure": "a calculated one from the Alexandria database"}, "ground_state": {"method": "r²SCAN", "program": "dft", "energy_above_hull_meV_per_atom": 0, "magnetic_order": "none"}, "notes_on_the_results": {"notes": ["By Löwdin's projections, N's p orbital along the axis of Vzz holds 1.42 electrons, and the two across it 1.43 each on average. These counts move charge from anions to cations, so they compare only between sites with like neighbours, and to about 0.03 electron. In our tests an imbalance of under 0.2 electron followed the gradient poorly.", "At Ti1, Ti2 and C, a coarser mesh of k-points may change the gradient by up to a quarter, or by 0.04 × 10²¹ V/m² where it is small.", "Where the asymmetry is near 1, Vzz's sign and axis say little."]}, "run_times": {"this_property": ["r²SCAN single point with electric field gradients (18 atoms, 810 k-points): 10 s on 16 vCPUs (AMD EPYC).", "r²SCAN single point with electric field gradients (18 atoms, 384 k-points): 22 s on 4 vCPUs (AMD EPYC).", "r²SCAN single point (18 atoms, 384 k-points): 25 s on 4 vCPUs (AMD EPYC).", "Together these used 5.8 vCPU-minutes."]}}